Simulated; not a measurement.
{"formula": "Ca2Cu2Ag", "space_group": "P4/mbm", "property": "optical response and colour of a metal", "method": {"name": "r²SCAN", "program": "dft", "known_error": "In our tests on 21 metals, its reflectance near 633 nm missed the measured one by 4 percentage points in the median, but by 19 to 28 in copper, TiN and AuAl₂, and in an earlier test by 38 in VN."}, "notes": ["The spectrum is that of independent particles, without local fields or spin–orbit coupling. The free electrons' damping isn't calculated, but taken as 0.1 eV. The transitions between bands are smeared by 0.1 eV, and their lifetimes, which would smooth peaks and dips, are left out.", "A reflectance is a flat surface's at normal incidence, and the colour is that of its mirror reflection in daylight. They and ε are means over polarisations. The film is free-standing and has that mean ε, and the sunlight is AM1.5G. The sphere is far smaller than the wavelength, and a value for a range is a mean over photon energy. The dip is the lowest clear local minimum from 390 to 750 nm, and its place is only rough.", "r²SCAN puts the filled d bands of Cu and Ag too high, so any transitions from them begin too low, in a true metal by some tenths of an eV.", "The lowest plasmon is taken as the first energy at which ε₁ rises through zero with an ε₂ under 2, or under 5 if that zero is sharp. The strongest peak of energy loss can lie far higher. Over 8 eV ε₁ often grazes zero, so the plasmon can be many eV wide, and another zero could have counted. Its energy hasn't been tested against measurement."], "values": {"unscreened_plasma_energy_of_free_electrons_eV": 4.8, "least_unscreened_plasma_energy_over_polarisations_eV": 4.74, "polarisation_of_plasmon_and_onset": "none, as they are those of the mean ε", "lowest_plasmon_eV": 9.9, "interband_onset_eV": null, "reflectance_percent": {"450 nm": 55, "550 nm": 71, "633 nm": 70, "650 nm": 72}, "permittivity_at_633_nm": {"ε1": -12, "ε2": 7.8}, "dip_in_reflectance": {"wavelength_nm": 600, "reflectance_percent": 67}, "interband_ε2": {"0.5 eV": 34, "0.75 eV": 49, "1 eV": 43, "1.25 eV": 29, "1.5 eV": 18, "2 eV": 7.0, "3 eV": 4.1, "5 eV": 2.7}, "plasmonic_quality_−ε1/ε2_at_633_nm": 1.6, "colour_CIELAB": {"L*": 87, "a*": -6, "b*": 11, "C*": 13}, "sunlight_absorbed_by_an_opaque_piece_percent": 29, "daylight_through_a_10_nm_film_percent": 44, "width_of_hyperbolic_range_eV": 0.0, "absorption_of_a_small_sphere_in_water_um2_per_um3": {"400 to 700 nm": 35, "700 to 1350 nm": 4.8}, "mean_interband_ε2_from_800_to_2500_nm": 35}, "structure": {"cell": {"a": 7.274, "c": 4.048}, "sites": [["Ca", "4g", 0.1802, 0.6802, 0], ["Cu", "4h", 0.3832, 0.8832, 0.5], ["Ag", "2b", 0, 0, 0.5]], "relaxed_in": "r²SCAN", "starting_structure": "a calculated one from the Alexandria database"}, "ground_state": {"method": "r²SCAN", "program": "dft", "energy_above_hull_meV_per_atom": 82, "magnetic_order": "none"}, "notes_on_the_results": {"notes": ["The free electrons' plasma energy is 4.80 eV (4.7 across c and 4.9 along c). The mean ε₁ first rises through zero at 7.30 eV, but with an ε₂ of 2.0 that is too damped to count as a plasmon. With such a loss a zero counts only if its width is under a fifth of its energy, and this one's width is 6.00 eV. The lowest zero that is sharp, or has little loss, is the plasmon at 9.90 eV. By axis, the lowest plasmons are: 7.19 eV (a zero at 5.67 eV is too damped) across c and none under 8 eV (a zero at 2.07 eV is too damped) along c.", "Up to 8 eV, the mean ε₂ of the transitions between bands has local peaks of 47 at 0.8 eV, 5.4 at 3.5 eV and 3.3 at 5.8 eV. It is already over 1 at 0.3 eV, the lowest energy that is looked at, so no onset is given. A clear window, in which it stays under 1 just above the plasmon, is looked for only where the plasmon lies under 5 eV.", "At 633 nm, by axis, ε is −17 + 8.7i across c and −2.9 + 6.1i along c. Depending on the polarisation, it reflects 82% across c and 47% along c, a contrast of 35 points.", "Between 0.5 and 5 eV, a small sphere of it in water absorbs with its most prominent peak at 4.52 eV, where its cross-section for each volume is 118 μm² per μm³ and ε is −1.8 + 2.7i for the polarisation that absorbs most. The sphere's plasmon needs ε₁ near −3.5 and a small ε₂.", "From 2.84 eV to 3.57 eV, ε₁ is negative for one polarisation and positive for another, and that is the widest of several such stretches. But to count as hyperbolic it has to be larger in size than ε₂ in both, and no such range is 0.05 eV wide. Within that stretch it comes nearest at 3.16 eV, where ε is −3.5 + 4.0i across c and 2.2 + 5.8i along c."]}, "run_times": {"this_property": ["r²SCAN single point with independent-particle optics (10 atoms, 300 k-points, 150-point k-mesh for the optics, 160 bands, k·p interpolation between the k-points): 77 s on 4 vCPUs (AMD EPYC)."]}}